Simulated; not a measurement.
{"formula": "Tl2ZnGeS4", "space_group": "I-42m", "property": "relaxed structure and formation energy", "method": {"name": "r²SCAN+rVV10", "program": "our DFT code"}, "notes": ["A learned potential took the relaxation's first steps, and DFT finished it. No distortion of lower symmetry was looked for, except any that an order of spins or orbitals brings, so the crystal may be unstable against one.", "The values with spin–orbit coupling rest on a further run, with no atom moved. All the others leave it out. In our tests on six compounds, our DFT code and VASP differed by 0.01 eV per atom on average in the coupling's effect on the formation energy.", "The hull is built from a list of measured and predicted phases of these elements, in the same method. Most of those were relaxed by a learned potential and then loosely by DFT, which in a few left the potential's cell as it was.", "Without spin–orbit coupling, which lowers free atoms of Tl, Pb, Bi and Po, the cohesive energy is too high.", "Our list of phases has no other structure of this formula, so none was compared.", "Without spin–orbit coupling, a narrow gap in r²SCAN+rVV10 of a compound of Sb, Te, Hg or Tl can be too wide as well as too narrow.", "With spin–orbit coupling a gap in r²SCAN+rVV10 is usually too narrow, so it needn't be nearer the real one than the gap without."], "values": {"formation_energy_eV_per_atom": -0.595, "energy_above_hull_meV_per_atom": 21, "cohesive_energy_eV_per_atom": 3.44, "band_gap_eV": 0.98, "gap_is_direct": true, "least_direct_gap_eV": 0.98, "density_g_per_cm3": 6.01, "volume_Å3_per_atom": 23.31, "magnetic_order": "none", "formation_energy_with_spin_orbit_eV_per_atom": -0.557, "band_gap_with_spin_orbit_eV": 0.75, "least_direct_gap_with_spin_orbit_eV": 0.75, "dimensions_of_bonding": 3, "is_polar": false, "nearest_neighbours_Å": {"Ge–S": 2.24, "Zn–S": 2.38, "Tl–Tl": 3.11}, "neighbours": {"Tl": "2 Tl at 3.11 Å and 8 S (4 at 3.27 and 4 at 3.36 Å)", "Zn": "4 S at 2.38 Å [ZnS₄ tetrahedron, angles 92 to 119°]", "Ge": "4 S at 2.24 Å [GeS₄ tetrahedron, angles 99 to 115°]", "S": "1 Ge at 2.24 Å, 1 Zn at 2.38 Å (Ge–S–Zn 85°) and 4 Tl (2 at 3.27 and 2 at 3.36 Å)"}, "shortest_distances_of_other_pairs_Å": {"Zn–Ge": 3.11, "Tl–Zn": 3.87, "Tl–Ge": 3.87}, "lowest_mixture_of_other_formulas": [{"formula": "Tl2GeS3", "space_group": "P-1", "share_of_atoms": 0.75, "formation_energy_eV_per_atom": -0.497, "structure_is_from": "the Materials Project"}, {"formula": "ZnS", "space_group": "F-43m", "share_of_atoms": 0.25, "formation_energy_eV_per_atom": -0.973, "structure_is_from": "the Materials Project"}], "energy_above_that_mixture_meV_per_atom": 21}, "structure": {"cell": {"a": 7.745, "c": 6.217}, "sites": [["Tl", "4c", 0, 0.5, 0], ["Zn", "2a", 0, 0, 0], ["Ge", "2b", 0, 0, 0.5], ["S", "8i", 0.1556, 0.1556, 0.2669]], "relaxed_in": "r²SCAN+rVV10", "before_relaxation": {"source": "a guess, made by putting other elements into a structure that a learned potential had relaxed, and scaling its cell", "space_group": "I-42m", "cell": {"a": 7.943, "c": 6.499}, "sites": [["Tl", "4c", 0, 0.5, 0], ["Zn", "2a", 0, 0, 0], ["Ge", "2b", 0, 0, 0.5], ["S", "8i", 0.1591, 0.1591, 0.2473]]}}, "notes_on_the_results": {"notes": ["Through its 8 S, Tl shares faces with 2 Tl, edges with 4 Tl, 2 Zn and 2 Ge, and corners with 8 Tl, 4 Zn and 4 Ge. Through its 4 S, Zn shares edges with 4 Tl and 2 Ge, and corners with 8 Tl. Through its 4 S, Ge shares edges with 4 Tl and 2 Zn, and corners with 8 Tl.", "The formation energy is relative to hcp Tl, hcp Zn, diamond Ge and orthorhombic S₈.", "No moments survive from a start with parallel spins.", "The band gap is direct, at the zone-boundary point k = (1, 0, 0). Here k is in the reciprocal axes of the conventional cell."], "on_the_method": {"known_error": "On compounds with a large volume per atom in our tests, it missed measured formation enthalpies by 0.06 eV per atom and volumes by 1.7% on average. Its competing phases and elements may have used any of our builds. Put on one zero, their energies agreed within 0.13 meV per atom in nine of ten, but about one magnetic run in fifty ended in another state."}}, "run_times": {"relaxation_and_ground_state": ["The learned potential PET-MAD, first guess at the structure, which DFT may not use (8 atoms): 12 s on 4 vCPUs (AMD EPYC).", "Our DFT code, r²SCAN+rVV10 single point, 2 runs (8 atoms): 7 s (45 k-points, spin-polarised) and 10 s (4×4×4 k-mesh) on 4 vCPUs.", "Our DFT code, r²SCAN+rVV10 relaxation (8 atoms, 45 k-points, 6 steps): 16 s on 4 vCPUs (Intel Xeon).", "Our DFT code, r²SCAN+rVV10 relaxation (8 atoms, 192 k-points, 3 steps): 10 s on 16 vCPUs (Intel Xeon).", "Our DFT code, r²SCAN+rVV10 single point with band energies (8 atoms, 5×5×5 k-mesh, bands at 95 k-points): 10 s on 16 vCPUs (Intel Xeon).", "Our DFT code, r²SCAN+rVV10 single point with band energies, 2 runs (8 atoms, 5×5×5 k-mesh): 19 s (bands at 27 k-points) and 22 s (bands at 23 k-points) on 4 vCPUs (Intel Xeon).", "Our DFT code, r²SCAN+rVV10+SOC single point with band energies, 2 runs (8 atoms, 4×4×4 k-mesh): 6 s (with a search for the band edges over many further k-points) and 8 s (bands at 11 k-points) on 16 vCPUs (Intel Xeon).", "Together these used 15 vCPU-minutes."]}}